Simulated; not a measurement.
{"step": "SiH2Cl2* → SiH2Cl* + Cl*", "covered_by": "Br*, 8 in the cell, or 6.4 a nm²", "face": "tetragonal WSi₂(112)", "about": "Part of a network of reactions for the thermal atomic layer deposition of WSi2 on itself. The slab was cut from the crystal at rev-vdW-DF2's lattice (a = 3.226, c = 7.858 Å), and is 8.4 Å thick, with its lowest 57% of atoms held and Si outermost. In rev-vdW-DF2 it had the lowest surface energy of 19 endings of 9 low-index faces that aren't polar, each in its smallest cell, at chemical potentials midway between those of the film's equilibria with its two neighbouring solids. In rev-vdW-DF2's tests of this slab with Cl, CO and an adatom, a finer k-mesh than the energies' moved an energy of adsorption by up to 0.005 eV (0.3%), a wider cell (where the site was the same) by 0.04 eV (2.4%), and more held layers by 0.09 eV (5.5%), where the percentages are of those energies' mean size. Its outer atoms shift off their symmetric places, in patterns that lie within 0.02 eV a cell of one another. The film is taken to be this form of the crystal, though it may grow in another, or be amorphous.", "method": "Plane-wave PAW DFT in our DFT code. rev-vdW-DF2 made the structures and vibrations, from starts that learned potentials proposed, and r²SCAN+rVV10, optB88-vdW and RPBE are single points on those structures. optB88-vdW is close kin to rev-vdW-DF2, so their agreement shows little. RPBE has no dispersion, so it binds large fragments too weakly, to the slab and to each other. A star marks what is adsorbed. Energies are electronic, with no zero-point energy unless they say so. PET-MAD ran with D3 dispersion. The slab is W24Si60, with its lowest 48 atoms held, in a cell of 1.24 nm² by 30 Å, with a dipole correction. Its k-mesh is 2×2 shifted for structures and 3×3 for energies, which are extrapolated from a Gaussian smearing of 0.2 eV. Each energy had a search for lower electronic states. rev-vdW-DF2's also tested for a magnet, and the other methods have spin only where it found one. In a bond or a structure the slab's atoms are marked (s) and the layer's (l), and z is from the slab's highest atom under the layer alone. Atoms count as bonded within 1.22 times the sum of their covalent radii plus 0.1 Å, and hollows of different stacking aren't told apart. Wavenumbers are with the slab held still, so by the reduced mass the stretch of a bond to one of its atoms is too low, by up to about half where that atom is much the lighter. The layer is held still too, so the stretch of a heavy atom's bond to one of its light atoms can be several times too low. The layer's copies are spectators, and whatever the equation names is added to them. Every structure has that same count, which stay whole on the slab but are arranged anew, and its energy is taken against the layer alone, as its own search arranged it, which needn't be the lowest way. What is added can squeeze the spectators into the rest of a small cell, which can cost more than on a wide face at this coverage. Only a metal atom that is added, bare or in a complex, may bond to spectators, and not if one of its ligands is their like. Any other bond to one counts as another species, and so as another step. Whether such a layer would form, or last at a process's temperature, isn't tested here. Each reactant and product is at its lowest found, in a cell of its own with the whole layer. But SiH2Cl2* was sought by landing the free molecule, so a lower form may lie behind a barrier. A path may pass through such a form, and the values still count from the given one.", "the_layer_alone_in_rev-vdW-DF2": {"copies_by_their_bonds": {"Br to 1 Si": 6, "Br to 1 Si and 1 W": 2}, "it_rebuilds_the_face": "It moves atoms of the slab by up to about 0.9 Å."}, "search": "The learned potential PET-MAD began 18 scans and 40 guesses with the bonds half made, tried tops in 112 further arrangements of the spectators, and refined the lowest. DFT tried 1 of its lowest paths, and a lower one may exist. Moves between sites, of the spectators too, are taken to be faster than the step.", "known_errors": ["Against 15 barriers of small molecules on Ru, Rh, Ir and NiAl, derived from measurements (three are those of functionals that match molecular beams, one of them RPBE), the mean absolute error was 0.41 eV (46% of the mean size) in rev-vdW-DF2, 0.50 (55%) in r²SCAN+rVV10, 0.35 (39%) in optB88-vdW and 0.16 (18%) in RPBE. On average rev-vdW-DF2 put the 7 from the gas 0.56 eV (77%) too low, the 5 splittings on the surface 0.29 eV (31%) too low and the 3 recombinations 0.28 eV (22%) too high. In rev-vdW-DF2, 29 differences between them of over 0.2 eV (0.87 on average) were 58% off, and 86% had the right sign. So rev-vdW-DF2 missed our pass mark (0.2 eV and 25%, with differences under 50% off and 85% right in sign). RPBE met it. Trends between faces are barely tested. No measured case had a halogen, a precursor or a large ligand, or was on Mo or a silicide.", "That check is of clean faces. Among spectators only two values were checked, water's binding among O on Ru and CO's barrier to burning among O on Rh (with 0.44 of a layer, against the measured 0.5), and the mean absolute error was 0.18 eV (20% of the mean size) in rev-vdW-DF2, 0.33 (37%) in r²SCAN+rVV10, 0.18 (21%) in optB88-vdW and 0.27 (30%) in RPBE. These are too few for a pass.", "A lower arrangement may exist. A fragment that is no step's reactant has seldom had such a start.", "Of 161 random states and tops on covered faces, a search twice as long from another seed found one lower by over 0.1 eV for 29 (18%), by 1.12 eV at most, and only a higher one for 25. It found one for 1 of the 2 that had none.", "In 14 random cases with no spin in the narrower cells, VASP's r²SCAN+rVV10 gave the saddles' heights over their two ends within 0.008 eV of this program's on average (1.0% of their mean size), and 0.04 eV at worst."], "outcome": "The top is a saddle that was converged on DFT's forces, with a negative curvature along its mode. DFT relaxations from its two sides gave the structures before and after it. Those could stop at 0.05 eV/Å, so either may be a shelf and no true minimum.", "top_above_the_reactants_eV": {"covered": {"rev-vdW-DF2": 1.87, "r²SCAN+rVV10": 2.03, "optB88-vdW": 2.02, "RPBE": 2.87, "range": "1.00 eV, 46% of their mean size (0.16 eV without RPBE)"}, "clean": {"rev-vdW-DF2": 0.48, "r²SCAN+rVV10": 0.58, "optB88-vdW": 0.49, "RPBE": 0.61}}, "top_above_the_free_molecule_eV": {"covered": {"rev-vdW-DF2": 1.51, "r²SCAN+rVV10": 1.62, "optB88-vdW": 1.53, "RPBE": 3.12, "range": "1.61 eV, 83% of their mean size (0.11 eV without RPBE)", "signs": "agree"}, "clean": {"rev-vdW-DF2": 0.1, "r²SCAN+rVV10": 0.19, "optB88-vdW": 0.03, "RPBE": 0.78}}, "top_above_the_products_eV": {"covered": {"rev-vdW-DF2": 1.81, "r²SCAN+rVV10": 2.05, "optB88-vdW": 2.04, "RPBE": 1.72, "range": "0.33 eV, 17% of their mean size (0.24 eV without RPBE)"}, "clean": {"rev-vdW-DF2": 1.74, "r²SCAN+rVV10": 1.99, "optB88-vdW": 1.74, "RPBE": 1.85}}, "reaction_energy_eV": {"covered": {"rev-vdW-DF2": 0.06, "r²SCAN+rVV10": -0.02, "optB88-vdW": -0.02, "RPBE": 1.15, "range": "1.17 eV, 374% of their mean size (0.08 eV without RPBE)", "signs": "too near zero to tell"}, "clean": {"rev-vdW-DF2": -1.27, "r²SCAN+rVV10": -1.41, "optB88-vdW": -1.26, "RPBE": -1.24}}, "rise_of_the_top_from_the_clean_face_eV": {"rev-vdW-DF2": 1.41, "r²SCAN+rVV10": 1.44, "optB88-vdW": 1.5, "RPBE": 2.34, "range": "0.93 eV, 56% of their mean size (0.09 eV without RPBE)", "signs": "agree"}, "rates": {"about": "By transition-state theory, at kT/h over the highest in free energy of the top and the two sides, with no tunnelling, diffusion or count of equivalent paths. Where two fragments meet, a constant is per site, and is to be multiplied by both coverages. The adsorbate's atoms vibrate harmonically on a rigid slab, with imaginary modes and those under 50 cm⁻¹ raised to that, which understates the entropy of what is loosely bound. They leave out the layer's own vibrations and the entropy of its arrangements.", "°C": [200, 300, 400], "forward": {"rev-vdW-DF2_zero_point_change_to_the_top_eV": -0.02, "rev-vdW-DF2_prefactor_over_the_top_at_300_°C_per_s": "2.4e+11", "log10_rate_constant_per_s": {"rev-vdW-DF2": [-8.3, -4.9, -2.5], "r²SCAN+rVV10": [-9.9, -6.2, -3.6], "optB88-vdW": [-9.9, -6.2, -3.5], "RPBE": [-18.9, -13.6, -9.9], "range": [10.6, 8.7, 7.4], "range_without_RPBE": [1.6, 1.3, 1.1]}}, "backward": {"rev-vdW-DF2_zero_point_change_to_the_top_eV": -0.01, "rev-vdW-DF2_prefactor_over_the_top_at_300_°C_per_s": "2.1e+12", "log10_rate_constant_per_s": {"rev-vdW-DF2": [-6.9, -3.5, -1.2], "r²SCAN+rVV10": [-9.4, -5.6, -2.9], "optB88-vdW": [-9.3, -5.5, -2.9], "RPBE": [-5.9, -2.7, -0.5], "range": [3.5, 2.9, 2.4], "range_without_RPBE": [2.5, 2.1, 1.7]}}, "from_the_gas": {"about": "Of an ideal gas that is trapped at every collision, and then either leaves or takes this step, on 15 sites a nm². It assumes a free way to where the path begins, which may be a ready hole in the layer, so the real chance may be orders of magnitude lower.", "collisions_per_site_and_s_at_10_Pa": [8000.0, 7300.0, 6700.0], "log10_chance_per_collision_if_the_way_in_is_free": {"rev-vdW-DF2": [-21.0, -18.0, -15.9], "r²SCAN+rVV10": [-22.2, -19.0, -16.8], "optB88-vdW": [-21.3, -18.2, -16.1], "RPBE": [-38.2, -32.2, -28.0], "range": [17.2, 14.2, 12.1], "range_without_RPBE": [1.2, 1.0, 0.9]}}}, "in_rev-vdW-DF2": {"apart": {"SiH2Cl2*": "it lies clear of the slab", "Cl*": "Cl to 1 Si", "SiH2Cl*": "Si to 1 Si"}, "along_the_path": {"before": {"eV_against_the_top_on_the_structures_mesh": -1.9, "parting_Si2–Cl5_Å": 2.06, "bonded": "it lies clear of the slab"}, "top": {"eV_against_the_top_on_the_structures_mesh": 0.0, "parting_Si2–Cl5_Å": 2.62, "bonded": "Si to 1 Si; Cl to 1 Si"}, "after": {"eV_against_the_top_on_the_structures_mesh": -0.29, "parting_Si2–Cl5_Å": 3.24, "bonded": "Si to 1 Si; Cl to 2 Si"}}, "at_the_top": {"bonds_to_the_slab_Å": {"Si2–Si(s)": [2.61], "Cl5–Si(s)": [2.28]}, "own_bonds_Å": {"Cl1–Si2": 2.08, "Si2–H3": 1.47, "Si2–H4": 1.49, "Si2–Cl5": 2.62}, "bader_charge_e": -0.34, "bader_charges_e": {"Cl1": -0.73, "Si2": 2.25, "H3": -0.61, "H4": -0.6, "Cl5": -0.66}, "work_function_eV": {"the_layer_alone": 5.37, "with_it": 5.35}, "wavenumbers_cm-1": "96i 53 71 136 157 163 187 245 477 550 689 745 799 2087 2260", "to_the_nearest_spectators_Å": ["H3–Br(l) 2.73", "H4–Br(l) 2.98", "Cl5–Br(l) 3.30"], "structure_Å": "Cl1 0.00 0.00 3.61; Si2 -0.88 0.56 1.81; H3 -1.63 1.79 2.10; H4 -1.52 -0.70 1.33; Cl5 1.34 1.80 1.18; Si(s) 0.24 0.78 -0.54; Br(l) -3.72 3.54 2.30; Br(l) -2.53 -3.49 1.08; Br(l) -0.37 4.47 2.12"}}, "notes": ["In RPBE the reactant lies above the free molecule at this structure, so barriers and rates from that state mean little there."], "doubts": ["Some of these results are doubtful; see the notes after them."], "notes_on_the_results": {"doubts": ["SiH2Cl2*, with the layer, moves an atom of the slab by about 0.97 Å, so it doesn't simply lie on the face as that was cut.", "In rev-vdW-DF2 1 of 5 starts of SiH2Cl2* didn't stay as they were. The lowest of those moved an atom of the surface by 1.9 Å, 0.34 eV below the given state, which may be short-lived.", "Cl*, with the layer, moves an atom of the slab by about 1.51 Å, so it doesn't simply lie on the face as that was cut.", "SiH2Cl*, with the layer, moves an atom of the slab by about 1.51 Å, so it doesn't simply lie on the face as that was cut.", "The top, with the layer, moves an atom of the slab by about 1.16 Å, so it doesn't simply lie on the face as that was cut."]}, "run_times": ["a search for a fragment's layers with the learned potential PET-MAD (100 atoms): 1,198 s on 16 vCPUs (AMD EPYC).", "anneals by molecular dynamics, and relaxations with a learned potential, and not DFT (92 atoms): 98 s on one shared H100.", "relaxations with a learned potential, and not DFT (92 atoms): 2 s on one shared H100.", "rev-vdW-DF2 relaxation of a slab in our DFT code, 5 runs (92 atoms): 66 to 290 s each on 16 vCPUs (AMD EPYC, Intel Xeon).", "rev-vdW-DF2 single point on a slab in our DFT code, with a search for lower electronic states, 4 runs (92 to 97 atoms): 22 to 290 s each on 16 vCPUs (AMD EPYC).", "a search for a fragment's poses with the learned potential PET-MAD (89 atoms): 483 s on 16 vCPUs (AMD EPYC).", "a search for a step's saddles with the learned potential PET-MAD, 2 runs (89 to 97 atoms): 1,870 to 2,535 s each on 16 vCPUs (AMD EPYC).", "a search for a fragment's poses among spectators with the learned potential PET-MAD (97 atoms): 582 s on 16 vCPUs (AMD EPYC).", "rev-vdW-DF2 search for a saddle and its ends in our DFT code, with the learned potential PET-MAD choosing the steps, 2 runs (97 atoms): 2,333 to 5,242 s each on 16 vCPUs (Intel Xeon).", "r²SCAN+rVV10 single point on a slab in our DFT code, with a search for lower electronic states, 2 runs (92 to 97 atoms): 189 to 313 s each on 16 vCPUs (Intel Xeon).", "optB88-vdW single point on a slab in our DFT code, with a search for lower electronic states, 2 runs (92 to 97 atoms): 48 to 83 s each on 16 vCPUs (AMD EPYC, Intel Xeon).", "RPBE single point on a slab in our DFT code, with a search for lower electronic states, 2 runs (92 to 97 atoms): 72 to 75 s each on 16 vCPUs (Intel Xeon).", "rev-vdW-DF2 relaxation of a held top in our DFT code, with the learned potential PET-MAD choosing the steps (97 atoms): 382 s on 16 vCPUs (Intel Xeon).", "rev-vdW-DF2 force constants of an adsorbate by finite differences in our DFT code (97 atoms): 1,462 s on 16 vCPUs (Intel Xeon)."]}